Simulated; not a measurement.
{"formula": "BiRhTe", "space_group": "P2_13", "property": "refractive index and optical absorption", "method": {"name": "r²SCAN by independent particles, moved to HSE06's gap, without excitons, local fields, phonons or spin–orbit coupling", "program": "dft", "known_error": "In our tests on 54 crystals with direct gaps over 1.2 eV, it missed the refractive index measured below the gap by 3% on average, while Abbe numbers were about a quarter too high, and absorption near the edge was often only half the measured."}, "notes": ["If p, d or f levels of Bi and Te form a band edge, spin–orbit coupling mixes them, which can brighten a weak or forbidden transition, though not one that parity forbids.", "The onsets share the error of HSE06's gap. In our tests on 13 compounds of Ru, Rh or Os without moments, to which it gave under 2.3 eV, HSE06's gap was always wider than the measured one, by 0.35 eV on average.", "Coordinates of k are in the reciprocal axes of the conventional cell.", "The remaining notes are on the crystal's structure and ground state.", "The ground state's two gaps alone don't show whether spin–orbit coupling has inverted the bands.", "Without spin–orbit coupling, the gap in r²SCAN of a compound of Pb, Bi or Po can be far wider than the real one, as it is in PbTe and Bi₂Te₃."], "caution": "Some of these results are doubtful; see the notes after them.", "structure": {"cell": {"a": 6.567}, "sites": [["Bi", "4a", 0.1188, 0.1188, 0.1188], ["Rh", "4a", 0.7561, 0.7561, 0.7561], ["Te", "4a", 0.3767, 0.3767, 0.3767]], "relaxed_in": "r²SCAN", "starting_structure": "a calculated one from the Materials Project"}, "values": {"refractive_index_at_long_wavelengths": 5.49, "electronic_permittivity": 30.2, "refractive_index_at_589_nm": 4.35, "abbe_number": null, "onset_of_direct_absorption_at_1_per_μm_eV": 0.62, "onset_above_band_gap_eV": 0.24, "onset_of_direct_absorption_at_10_per_μm_eV": 0.87, "direct_absorption_at_589_nm_per_μm": 79, "efficiency_of_an_ideal_solar_cell_0.5_μm_thick_by_direct_absorption_percent": 7.7}, "ground_state": {"method": "r²SCAN", "program": "dft", "energy_above_hull_meV_per_atom": 0, "magnetic_order": "none"}, "notes_on_the_results": {"notes": ["Every transition is moved up by 0.12 eV, which makes the least direct gap 0.62 eV, as in HSE06. The band gap in HSE06 is 0.38 eV, and without phonons nothing is absorbed between the two.", "The transition across r²SCAN's least direct gap, at a point near k = (0.22, 0, 0.06), is weak: its Kane energy 2|p|²/m is 0.34 eV, as a mean over polarisations. The first transition at that point whose mean Kane energy is 1 eV or more lies 2.46 eV higher.", "Up to 8 eV, the mean ε₂, smoothed by 0.1 eV, has a peak of 34 at 1.9 eV.", "Light of 589 nm lies above the direct gap, so the index there is the real part of a complex one, which we haven't tested and which can change fast with the wavelength. The index doesn't rise from 656 nm to 486, where it is 5.25 and 3.77, so it has no Abbe number.", "Sunlight (AM1.5G) offers 67.2 mA/cm² above the band gap of 0.38 eV, of which a film 500 nm thick on a mirror, with no reflection at its front, absorbs 61.5 by direct transitions. With only the radiative loss of a perfect absorber with that gap, a film's efficiency would be 7.7%.", "Spin–orbit coupling, which is left out, narrows the least direct gap by 0.07 eV, and may move the onsets by as much.", "Spin–orbit coupling may invert these bands, which would make this spectrum's edge false."]}, "run_times": {"this_property": ["HSE06 single point with band energies, 4 runs (12 atoms, 54 k-points): from 42 s (bands at 3 k-points) to 71 s (bands at 10 k-points) on 16 vCPUs, summing to 3.9 min.", "HSE06 single point (12 atoms, 54 k-points): 60 s on 16 vCPUs (Intel Xeon).", "r²SCAN single point with independent-particle optics (12 atoms, 108 k-points, 169 bands, k·p interpolation between the k-points): 64 s on 4 vCPUs (AMD EPYC).", "r²SCAN single point with independent-particle optics (12 atoms, 108 k-points, 1 k-point for the optics, 36 empty bands): 24 s on 4 vCPUs (AMD EPYC).", "Together these used 84 vCPU-minutes."]}}